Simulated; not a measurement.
{"formula": "V3Mo2Pd", "space_group": "P4/mmm", "property": "altermagnetism and spin splitting", "method": {"name": "r²SCAN", "program": "dft", "known_error": "Its classing of a given order agreed with a second analysis for all 137 antiferromagnets in our tests, so it is as sure as the calculated order and structure."}, "notes": ["In the calculated order, spins are parallel out to 5.42 Å, and opposed in all of the V2–V2 pairs at 5.90 Å and in none at 6.16 Å. An element's sites are numbered as they come in the structure. The real crystal's pattern can be another.", "The remaining notes are on the crystal's structure and ground state.", "r²SCAN can give a metal moments that are too large, or that the real one lacks, and can choose the wrong order."], "values": {"is_altermagnet": false, "largest_spin_moment_within_a_sphere_μB": 0.91}, "structure": {"cell": {"a": 3.078, "c": 9.129}, "sites": [["V", "1a", 0, 0, 0], ["V", "2g", 0, 0, 0.3229], ["Mo", "2h", 0.5, 0.5, 0.1683], ["Pd", "1d", 0.5, 0.5, 0.5]], "relaxed_in": "r²SCAN", "starting_structure": "a calculated one from the Alexandria database"}, "ground_state": {"method": "r²SCAN", "program": "dft", "energy_above_hull_meV_per_atom": 50, "magnetic_order": "antiferromagnetic"}, "notes_on_the_results": {"notes": ["It isn't an altermagnet, since a translation takes one spin's atoms to the other's, which makes the two spins' bands the same at every k-point. None of the orders that were searched is one."]}}